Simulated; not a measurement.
{"formula": "ZrInAl", "space_group": "I4_1/amd", "property": "plasma frequency and Fermi velocity", "method": {"name": "r²SCAN", "program": "The DFT code and BoltzTraP2 26.3.1", "known_error": "In our tests on 28 metals, its plasma frequencies missed the measured ones by 13% in the median and were mostly too high, most of all in the magnets Fe and FeSn, at 1.7 and 2.6 times the measured."}, "notes": ["BoltzTraP2 interpolated the bands from 244 irreducible k-points. The sums over the Fermi surface are at 300 K, without spin–orbit coupling. The plasma frequency is Drude's, unscreened. All electrons are taken to have one mean free path λ, which isn't calculated. Correlations that make electrons heavier are left out."], "structure": {"origin_choice": 2, "cell": {"a": 4.279, "c": 26.111}, "sites": [["Zr", "8e", 0, 0.25, 0.3008], ["In", "8e", 0, 0.25, 0.7912], ["Al", "8e", 0, 0.25, 0.1249]], "relaxed_in": "r²SCAN", "starting_structure": "a calculated one, made by putting other elements into a structure from the Materials Project or the Crystallography Open Database and relaxing it with the learned potential PET-OMat"}, "values": {"plasma_frequency_eV": 3.43, "rms_fermi_velocity_1e5_m_per_s": 5.83, "resistivity_times_mean_free_path_1e-16_ohm_m2": 25.2, "lowest_plasma_frequency_eV": 2.98, "highest_plasma_frequency_eV": 3.63, "resistivity_times_mean_free_path_along_best_axis_1e-16_ohm_m2": 21.9, "resistivity_times_mean_free_path_along_worst_axis_1e-16_ohm_m2": 35.9}, "ground_state": {"method": "r²SCAN", "program": "dft", "energy_above_hull_meV_per_atom": 37, "magnetic_order": "none"}, "notes_on_the_results": {"notes": ["The plasma frequency is 3.63 eV in the ab plane and 2.98 along c, with a root mean square of 3.43. On their own k-mesh, these sums have 0.26 states per eV and atom at the Fermi level.", "The resistivity times λ is 21.9 × 10⁻¹⁶ Ω m² in the ab plane and 35.9 along c, with a harmonic mean of 25.2."]}, "run_times": {"this_property": ["r²SCAN single point with band energies (12 atoms, 243 k-points, bands at 45 k-points): 18 s on 4 vCPUs (AMD EPYC).", "r²SCAN single point with band energies, 4 runs (12 atoms, 243 k-points): from 10 s (bands at 108 k-points) to 18 s (bands at 320 k-points) on 16 vCPUs (AMD EPYC), summing to 58 s.", "BoltzTraP2, band interpolation and Boltzmann transport, 3 runs (12 atoms, 6 bands): from 4 s (108 irreducible k-points) to 5 s (244 irreducible k-points) on 4 vCPUs (AMD EPYC), summing to 14 s.", "Together these used 18 vCPU-minutes."]}}